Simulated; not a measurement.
{"formula": "CsGa(SeO4)2", "space_group": "C2/m", "property": "orbital make-up of the electronic states", "method": {"name": "r²SCAN, with Löwdin's projections of the states", "program": "our DFT code", "known_error": "In our tests on 61 crystals, our DFT code and VASP agreed within 0.05 eV on a centre and 1 point on a share nine times in ten, but another choice of orbitals often changes a share by 10 to 60% of itself, and typically moves a centre by 0.1 eV, or by 0.3 for an early metal's d and 0.7 for a metal's p."}, "notes": ["Our DFT code projects the states on free atoms' orbitals, made orthogonal by Löwdin's method, and our own script averages over energy, so counts and shares are approximate.", "A shell's centre is the mean energy of the middle 80% of its filled states, over all its element's atoms, and its marks are the means around their 10% and 90% points. Its count includes its share of the bonds, so a formally empty shell has one too.", "What a shell has below the lowest energy that is counted, as in the 2s bands of N, O and F, is left out, so its count can be short.", "Energies are from the valence-band top, and states are counted down to −12 eV, or −17 for Cs 5p and Ga 4s. A shell may have gaps between its marks, so its centre is a mean and needn't be a level. Weight in a distant band can pull a mark far out, and the centre too.", "The shares of the highest filled and the lowest empty state are means over any states that are degenerate with them. Those within 0.3 eV can differ, since a flatter band nearby can outweigh that state.", "The empty d shell of Cs isn't projected on, so the other atoms' shares take in part of that weight.", "These states are calculated without spin–orbit coupling, which would split Cs 5p and Se 4p.", "The remaining notes are on the crystal's structure and ground state.", "The gap in r²SCAN is typically 20 to 30% too narrow, by our tests."], "caution": "Some of these results are doubtful; see the notes after them.", "structure": {"cell": {"a": 8.317, "b": 5.388, "c": 8.792, "beta": 96.78}, "sites": [["Cs", "2a", 0, 0, 0], ["Ga", "2c", 0, 0, 0.5], ["Se", "4i", 0.3781, 0, 0.6773], ["O", "4i", 0.2352, 0, 0.5307], ["O", "4i", 0.3187, 0, 0.8457], ["O", "8j", -0.0049, 0.2527, 0.6631]], "relaxed_in": "r²SCAN", "starting_structure": "a calculated one from the Open Quantum Materials Database"}, "values": {"filled_shells": {"Cs 5p": {"electrons_per_atom": 6.0, "centre_eV": -5.2, "lower_mark_eV": -5.6, "upper_mark_eV": -4.2}, "Ga 4s": {"electrons_per_atom": 0.5, "centre_eV": -7.23, "lower_mark_eV": -10.5, "upper_mark_eV": -2.9}, "Ga 4p": {"electrons_per_atom": 0.8, "centre_eV": -5.28, "lower_mark_eV": -9.7, "upper_mark_eV": -2.1}, "Se 4p": {"electrons_per_atom": 1.4, "centre_eV": -5.33, "lower_mark_eV": -6.8, "upper_mark_eV": -3.0}, "O 2p": {"electrons_per_atom": 4.9, "centre_eV": -2.2, "lower_mark_eV": -6.3, "upper_mark_eV": -0.5}}, "shares_within_0.3_eV_of_the_valence_band_top_percent": {"O 2p": 99, "the rest": 1}, "shares_within_0.3_eV_of_the_conduction_band_bottom_percent": {"O 2p": 32, "Ga 4s": 17, "Se 4p": 1, "Ga 4p": 1, "the rest": 49}, "shares_of_the_highest_filled_state_percent": {"O 2p": 99, "the rest": 1}, "shares_of_the_lowest_empty_state_percent": {"O 2p": 29, "Ga 4s": 16, "Se 4p": 1, "the rest": 53}}, "ground_state": {"method": "r²SCAN", "program": "our DFT code", "energy_above_hull_meV_per_atom": 0, "magnetic_order": "none"}, "notes_on_the_results": {"notes": ["The highest energy at which Cs 5p holds most of the states is −5.08 eV, with no empty range between that and the next filled states.", "The rest of the states lies in shells that aren't named, such as most elements' outer s, or in no orbital, as between the atoms. At the conduction-band bottom it is so large that the named shells are a poor description. Most metals' empty p shells aren't projected on, so their neighbours' counts and shares take in part of that weight."]}, "run_times": {"this_property": ["Our DFT code, r²SCAN single point with density of states (12 atoms, 108 k-points, 1,008-point k-mesh for the density of states): 44 s on 16 vCPUs (Intel Xeon)."]}}